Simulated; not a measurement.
{"formula": "SrGa2O4", "space_group": "P2_1/c", "property": "effective masses", "method": {"name": "r²SCAN without spin–orbit coupling or phonons, as the bare bands' conductivity masses, averaged over each edge's carriers at 300 K", "program": "The DFT code and BoltzTraP2 26.3.1", "known_error": "We have no test on bands as narrow as its holes', whose masses depend strongly on the functional, and whose real carriers often hop as small polarons, while in our tests the electrons' masses of 12 semiconductors were 8% off HSE06's."}, "notes": ["A carrier's mass is the harmonic mean over directions.", "The distance to the next band is the least at one k-point, among the states within 0.1 eV of the edge.", "A density-of-states mass gives the effective density of states at 300 K, and can lie under the conductivity mass where a band isn't parabolic.", "Values are capped at 50 mₑ. A heavier mass is only rough, and the interpolation's noise can make it far too light.", "The remaining notes are on the crystal's structure and ground state.", "The gap in r²SCAN is typically 20 to 30% too narrow, by our tests."], "structure": {"cell": {"a": 8.119, "b": 10.752, "c": 12.002, "beta": 131.05}, "sites": [["Sr", "4e", 0.2035, 0.1532, 0.1994], ["Sr", "4e", 0.2208, 0.6089, 0.2256], ["Ga", "4e", 0.1683, 0.1144, 0.905], ["Ga", "4e", 0.2585, 0.6142, 0.9296], ["Ga", "4e", 0.3486, 0.1371, 0.5677], ["Ga", "4e", 0.4025, 0.6348, 0.593], ["O", "4e", 0.0829, 0.5353, 0.7498], ["O", "4e", 0.1056, 0.2413, 0.4542], ["O", "4e", 0.1852, 0.7164, 0.4163], ["O", "4e", 0.2449, 0.5197, 0.0524], ["O", "4e", 0.3165, 0.0266, 0.0794], ["O", "4e", 0.3144, 0.1165, 0.8355], ["O", "4e", 0.4524, 0.135, 0.472], ["O", "4e", 0.4637, 0.7176, 0.7516]], "relaxed_in": "r²SCAN", "starting_structure": "a calculated one from the Materials Project"}, "values": {"electron_mass_mₑ": 0.38, "electron_masses_by_direction_mₑ": {"along b": 0.37, "normal to the ab plane": 0.37, "along a": 0.4}, "electron_density_of_states_mass_mₑ": 0.37, "effective_density_of_conduction_states_at_300_K_per_cm3": 5.7e+18, "conduction_bottom_at": "Γ", "distance_to_the_next_conduction_band_eV": 1.56, "hole_mass_mₑ": "over 50", "hole_masses_by_direction_mₑ": {"along a": 39, "along b": "over 50", "normal to the ab plane": "over 50"}, "hole_density_of_states_mass_mₑ": 21, "effective_density_of_valence_states_at_300_K_per_cm3": 2.4e+21, "valence_top_at": "Γ", "distance_to_the_next_valence_band_eV": 0.0}, "ground_state": {"method": "r²SCAN", "program": "dft", "energy_above_hull_meV_per_atom": 0, "magnetic_order": "none"}, "notes_on_the_results": {"notes": ["Holes, whose edge lies at Γ: 38.7 mₑ along a, 59 along b and 140 normal to the ab plane, with a harmonic mean of 60. Their density-of-states mass, with all bands and valleys, is 21.0 mₑ. At the edge's own wavevector, the next band lies 0.06 eV lower. Among the states within 0.1 eV of the edge, that vertical distance falls to zero."]}, "run_times": {"this_property": ["r²SCAN single point with band energies, 6 runs (56 atoms, 16 k-points): from 26 s (bands at 26 k-points) to 3.2 min (bands at 320 k-points) on 16 vCPUs (AMD EPYC), summing to 8.9 min.", "BoltzTraP2, band interpolation and Boltzmann transport (56 atoms, 8 bands, 243 irreducible k-points): 5 s on 4 vCPUs (AMD EPYC).", "Together these used 2.4 vCPU-hours."]}}